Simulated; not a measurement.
{"formula": "BaMgAg", "space_group": "Pnma", "property": "orbital make-up of the electronic states", "method": {"name": "r²SCAN, with Löwdin's projections of the states", "program": "our DFT code", "known_error": "In our tests on 61 crystals, our DFT code and VASP agreed within 0.05 eV on a centre and 1 point on a share nine times in ten, but another choice of orbitals often changes a share by 10 to 60% of itself, and typically moves a centre by 0.1 eV, or by 0.3 for an early metal's d and 0.7 for a metal's p."}, "notes": ["Our DFT code projects the states on free atoms' orbitals, made orthogonal by Löwdin's method, and our own script averages over energy, so counts and shares are approximate.", "A shell's centre is the mean energy of the middle 80% of its filled states, over all its element's atoms, and its marks are the means around their 10% and 90% points. Its count includes its share of the bonds, so a formally empty shell has one too.", "Energies are from the Fermi level, and states are counted down to −12 eV, or −17 for Ba 5p. A shell may have gaps between its marks, so its centre is a mean and needn't be a level. Weight in a distant band can pull a mark far out, and the centre too.", "Densities of states are of both spins, and are converged to about 5%, except beside narrow peaks and in dips. Those at the Fermi level are averaged over about 0.1 eV, so beside a steep edge they take in its tail.", "The empty d shell of Ba is projected on for the shares, and not for the counts.", "The d shell of Ba is wide enough to take in part of the neighbours' states, so its weight at the Fermi level can be too high.", "These states are calculated without spin–orbit coupling, which would split Ba 5p."], "caution": "Some of these results are doubtful; see the notes after them.", "values": {"filled_shells": {"Ba 5p": {"electrons_per_atom": 6.0, "centre_eV": -14.21, "lower_mark_eV": -14.4, "upper_mark_eV": -14.0}, "Ag 4d": {"electrons_per_atom": 9.9, "centre_eV": -5.01, "lower_mark_eV": -5.2, "upper_mark_eV": -4.9}}, "states_at_the_fermi_level_per_eV_per_atom": 0.76, "mean_states_per_eV_per_atom_in_ranges_from_the_fermi_level": {"−1.5 to 0 eV": 0.45, "−0.3 to 0 eV": 0.74, "0 to 0.3 eV": 0.63, "0 to 1.5 eV": 0.8}, "shares_at_the_fermi_level_percent": {"Ba 5d": 51, "Ag 4d": 1, "the rest": 47}, "states_at_the_fermi_level_per_eV_per_atom_of_its_element": {"Ba 5d": 1.17, "Ag 4d": 0.033}}, "structure": {"cell": {"a": 8.18, "b": 4.799, "c": 9.451}, "sites": [["Ba", "4c", 0.0383, 0.25, 0.1799], ["Mg", "4c", 0.1303, 0.25, 0.5549], ["Ag", "4c", 0.2817, 0.25, 0.885]], "relaxed_in": "r²SCAN", "starting_structure": "a calculated one from the Open Quantum Materials Database"}, "ground_state": {"method": "r²SCAN", "program": "our DFT code", "energy_above_hull_meV_per_atom": 17, "magnetic_order": "none"}, "notes_on_the_results": {"notes": ["Within 1.5 eV of the Fermi level the density of states, per eV and atom and averaged over about 0.1 eV, is highest (1.14) at +0.90 eV. Within 1.5 eV of the Fermi level it is lowest (0.30) at −0.80 eV.", "The rest of the states lies in shells that aren't named, such as most elements' outer s, or in no orbital, as between the atoms. At the Fermi level it is so large that the named shells are a poor description. Most metals' empty p shells aren't projected on, so their neighbours' counts and shares take in part of that weight."]}, "run_times": {"this_property": ["Our DFT code, r²SCAN single point with density of states, 2 runs (12 atoms, 160 k-points, 784-point k-mesh for the density of states): 36 to 39 s each on 16 vCPUs (AMD EPYC).", "Of these, the runs added for the analysis of the shells (methods run: r²SCAN) used 9.6 vCPU-minutes.", "Of these, the runs added for the analysis of the Fermi level (methods run: r²SCAN) used 10 vCPU-minutes.", "A calculation may also rest on runs that weren't added for it."]}}